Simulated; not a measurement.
{"formula": "La3MnPt8", "space_group": "R3m", "property": "relaxed structure and formation energy", "method": {"name": "r²SCAN", "program": "our DFT code", "known_error": "On magnetic metals in our tests, it missed measured formation enthalpies by 0.08 eV per atom and volumes by 2% on average. Its competing phases and elements may have used any of our builds. Put on one zero, their energies agreed within 0.13 meV per atom in nine of ten, but about one magnetic run in fifty ended in another state."}, "notes": ["A learned potential took the relaxation's first steps, and DFT finished it. No distortion of lower symmetry was looked for, except any that an order of spins or orbitals brings, so the crystal may be unstable against one.", "The values with spin–orbit coupling rest on a further run, with no atom moved and the spins started along c. All the others leave it out. In our tests on six compounds, our DFT code and VASP differed by 0.01 eV per atom on average in the coupling's effect on the formation energy.", "The hull is built from a list of measured and predicted phases of these elements, in the same method. Most of those were relaxed by a learned potential and then loosely by DFT, which in a few left the potential's cell as it was.", "In our tests the cohesive energies of 22 transition metals missed by 0.4 eV per atom on average, and a compound carries its elements' errors in proportion.", "The states at the Fermi level are averaged over about 0.1 eV.", "A label such as La1 counts that element's sites, in the structure's order.", "The formation energy is relative to double hcp La, antiferromagnetic δ-Mn (lower in r²SCAN than its usual form) and fcc Pt.", "Our list of phases has no other structure of this formula, so none was compared.", "r²SCAN can give a metal moments that are too large, or that the real one lacks, and can choose the wrong order."], "caution": "Some of these results are doubtful; see the notes after them.", "values": {"formation_energy_eV_per_atom": -1.007, "energy_above_hull_meV_per_atom": 68, "cohesive_energy_eV_per_atom": 6.05, "band_gap_eV": 0.0, "states_at_fermi_level_per_eV_per_atom": 0.46, "unenhanced_sommerfeld_coefficient_mJ_per_K2_per_mol_of_atoms": 1.08, "density_g_per_cm3": 14.54, "volume_Å3_per_atom": 19.34, "magnetic_order": "ferromagnetic", "kind_of_order_is_decided_in_this_method": false, "net_moment_μB_per_formula_unit": 4.75, "formation_energy_with_spin_orbit_eV_per_atom": -0.981, "band_gap_with_spin_orbit_eV": 0.0, "states_at_fermi_level_with_spin_orbit_per_eV_per_atom": 0.48, "dimensions_of_bonding": 3, "is_polar": true, "nearest_neighbours_Å": {"Pt–Pt": 2.7, "Mn–Pt": 2.85, "La–Pt": 3.07}, "neighbours": {"La1": "12 Pt (3 at 3.07, 3 at 3.19 and 6 at 3.27 Å), 3 Mn at 3.22 Å and 1 La at 3.45 Å", "La2": "12 Pt (6 at 3.21, 3 at 3.22 and 3 at 3.25 Å) and 4 La (1 at 3.45 and 3 at 3.47 Å)", "La3": "12 Pt (6 at 3.08, 3 at 3.27 and 3 at 3.48 Å), 1 Mn at 3.45 Å and 3 La at 3.47 Å", "Mn": "12 Pt (3 at 2.85, 3 at 3.17 and 6 at 3.41 Å) and 4 La (3 at 3.22 and 1 at 3.45 Å)", "Pt1": "6 Pt (3 at 2.70 and 3 at 2.73 Å), 3 Mn at 3.17 Å and 3 La at 3.19 Å [distorted icosahedron]", "Pt2": "6 Pt at 2.76 Å and 6 La (3 at 3.22 and 3 at 3.27 Å) [icosahedron]", "Pt3": "6 Pt (3 at 2.73, 2 at 2.75 and 1 at 2.76 Å), 1 Mn at 2.85 Å and 5 La (2 at 3.21, 2 at 3.27 and 1 at 3.48 Å) [icosahedron]", "Pt4": "6 Pt at 2.70 to 2.76 Å, 4 La (1 at 3.07, 2 at 3.08 and 1 at 3.25 Å) and 2 Mn at 3.41 Å [distorted icosahedron]"}, "lowest_mixture_of_other_formulas": [{"formula": "La7Pt16", "space_group": "I-42m", "share_of_atoms": 0.789, "formation_energy_eV_per_atom": -1.148, "structure_is_by_analogy": true}, {"formula": "MnPt", "space_group": "P4/mmm", "share_of_atoms": 0.167, "formation_energy_eV_per_atom": -0.76, "structure_is_from": "the Materials Project"}, {"formula": "La2Pt7", "space_group": "R-3m", "share_of_atoms": 0.044, "formation_energy_eV_per_atom": -0.962, "structure_is_by_analogy": true}], "energy_above_that_mixture_meV_per_atom": 68}, "structure": {"cell": {"a": 5.48, "c": 26.771}, "sites": [["La", "3a", 0, 0, 0], ["La", "3a", 0, 0, 0.1289], ["La", "3a", 0, 0, 0.5158], ["Mn", "3a", 0, 0, 0.6446], ["Pt", "3a", 0, 0, 0.317], ["Pt", "3a", 0, 0, 0.8177], ["Pt", "9b", 0.1672, 0.8328, 0.4], ["Pt", "9b", 0.1674, 0.8326, 0.9019]], "relaxed_in": "r²SCAN", "before_relaxation": {"source": "a calculated one from the Alexandria database", "space_group": "R3m", "cell": {"a": 5.504, "c": 26.931}, "sites": [["La", "3a", 0, 0, 0], ["La", "3a", 0, 0, 0.1292], ["La", "3a", 0, 0, 0.5165], ["Mn", "3a", 0, 0, 0.6456], ["Pt", "3a", 0, 0, 0.3173], ["Pt", "3a", 0, 0, 0.818], ["Pt", "9b", 0.1671, 0.8329, 0.4004], ["Pt", "9b", 0.1674, 0.8326, 0.902]]}}, "notes_on_the_results": {"notes": ["The magnetic order is undecided, since the lowest states are too close to rank with confidence."]}, "run_times": {"relaxation_and_ground_state": ["The learned potential PET-OMat, first guess at the structure, which DFT may not use (12 atoms): 14 s on 4 vCPUs (AMD EPYC).", "Our DFT code, r²SCAN single point, 3 runs (12 atoms, spin-polarised): from 18 s (200 k-points, light settings) to 20 s (49 k-points) on 4 vCPUs, summing to 57 s.", "Our DFT code, r²SCAN single point, 8 runs (spin-polarised): from 13 s (12 atoms, 256 k-points, light settings) to 2.1 min (48 atoms, 64 k-points, light settings) on 16 vCPUs (AMD EPYC), summing to 5.3 min.", "Our DFT code, r²SCAN relaxation (12 atoms, 196 k-points, spin-polarised, 5 steps): 20 s on 16 vCPUs (AMD EPYC).", "Our DFT code, r²SCAN single point with band energies (12 atoms, 512 k-points, bands at 98 k-points, spin-polarised): 42 s on 16 vCPUs (AMD EPYC).", "Our DFT code, r²SCAN single point with density of states (12 atoms, 108 k-points, 864-point k-mesh for the density of states, spin-polarised): 21 s on 16 vCPUs (AMD EPYC).", "Our DFT code, r²SCAN+SOC single point with density of states (12 atoms, 108 k-points, 864-point k-mesh for the density of states): 65 s on 16 vCPUs (AMD EPYC).", "Together these used 2.1 vCPU-hours."]}}